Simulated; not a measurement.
{"formula": "Pm(BH4)3", "space_group": "Fm-3c", "property": "relaxed structure and formation energy", "method": {"name": "r²SCAN", "program": "our DFT code", "known_error": "On compounds of trivalent lanthanides with 4f in the core in our tests, it missed measured volumes by 1.5% and five formation enthalpies by 0.1 eV per atom on average. Its competing phases and elements may have used any of our builds. Put on one zero, their energies agreed within 0.13 meV per atom in nine of ten, but about one magnetic run in fifty ended in another state."}, "notes": ["A learned potential took the relaxation's first steps, and DFT finished it. No distortion of lower symmetry was looked for, except any that an order of spins or orbitals brings, so the crystal may be unstable against one.", "The hull is built from a list of measured and predicted phases of these elements, in the same method. Most of those were relaxed by a learned potential and then loosely by DFT, which in a few left the potential's cell as it was.", "The density takes Pm's mass number as 145.", "The formation energy leaves out zero-point energy, which matters with so much hydrogen.", "Through its 12 H, Pm shares edges with 6 B. Through its 4 H, B shares edges with 2 Pm.", "The formation energy is relative to double hcp Pm, α-rhombohedral B and H₂ molecules.", "Our list of phases has no other structure of this formula, so none was compared.", "Pm is calculated as trivalent, with its 4f electrons held in the core, so their moment and levels are left out. Its PAW file is pslibrary's, regenerated with an added f projector that was set by agreement with VASP.", "Holding 4f in the core leaves false steps in formation energy from one lanthanide to the next. The energy above the hull mostly cancels these steps. A frozen 4f shell overstates the lanthanides' contraction. In our r²SCAN tests against measured cells, insulators' volumes were typically 2% too large with Pr or Nd and 1 to 2% too small with Dy to Tm, against 0.5% too large with Y, La or Lu.", "Promethium has no stable isotope, so this crystal is radioactive.", "The gap in r²SCAN is usually too narrow, but the 4f levels that are left out, above all Pr's and Tb's, can really lie inside a wide gap, and make the real one narrower still."], "values": {"formation_energy_eV_per_atom": -0.332, "energy_above_hull_meV_per_atom": 0, "band_gap_eV": 5.0, "gap_is_direct": true, "least_direct_gap_eV": 5.0, "density_g_per_cm3": 1.74, "volume_Å3_per_atom": 11.33, "magnetic_order_without_4f_moments": "none", "dimensions_of_bonding": 3, "is_polar": false, "nearest_neighbours_Å": {"B–H": 1.22, "Pm–H": 2.38}, "neighbours": {"Pm": "12 H at 2.38 Å [distorted PmH₁₂ icosahedron]", "B": "4 H at 1.22 Å", "H": "1 B at 1.22 Å and 1 Pm at 2.38 Å"}, "lowest_mixture_of_other_formulas": [{"formula": "B14H16", "space_group": "C2/c", "share_of_atoms": 0.402, "formation_energy_eV_per_atom": -0.108, "structure_is_by_analogy": true}, {"formula": "H2", "share_of_atoms": 0.348}, {"formula": "PmH3", "space_group": "P-3c1", "share_of_atoms": 0.25, "formation_energy_eV_per_atom": -0.679, "structure_is_by_analogy": true}], "energy_above_that_mixture_meV_per_atom": -119}, "structure": {"cell": {"a": 11.318}, "sites": [["Pm", "8b", 0, 0, 0], ["B", "24c", 0.25, 0, 0], ["H", "96i", 0, 0.0902, 0.1903]], "relaxed_in": "r²SCAN", "before_relaxation": {"source": "a calculated one from the Alexandria database", "space_group": "Fm-3c", "cell": {"a": 11.265}, "sites": [["Pm", "8b", 0, 0, 0], ["B", "24c", 0.25, 0, 0], ["H", "96i", 0, 0.0914, 0.1901]]}}, "notes_on_the_results": {"notes": ["The relaxed crystal is itself among the listed phases, one built by analogy with a form of NdB₃H₁₂.", "No moments survive from a start with parallel spins.", "The band gap is direct, at Γ."]}, "run_times": {"relaxation_and_ground_state": ["The learned potential PET-OMat, first guess at the structure, which DFT may not use (32 atoms): 9 s on 4 vCPUs (AMD EPYC).", "Our DFT code, r²SCAN single point, 2 runs (32 atoms): 10 s (5×5×5 k-mesh) and 13 s (3×3×3 k-mesh, spin-polarised) on 4 vCPUs (Intel Xeon).", "Our DFT code, r²SCAN relaxation (32 atoms, 3×3×3 k-mesh, 5 steps): 13 s on 4 vCPUs (Intel Xeon).", "Our DFT code, r²SCAN single point with band energies (32 atoms, 3×3×3 k-mesh, bands at 22 k-points): 3 s on 16 vCPUs (AMD EPYC).", "Our DFT code, r²SCAN single point with band energies (32 atoms, 3×3×3 k-mesh, bands at 2 k-points): 10 s on 4 vCPUs (Intel Xeon).", "Together these used 4.5 vCPU-minutes."]}}